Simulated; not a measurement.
{"formula": "Sn5O6", "space_group": "P2_1/c", "property": "core-level binding energy in X-ray photoemission", "of": {"line": "O 1s"}, "method": {"name": "HSE06 without the valence electrons' spin–orbit coupling, with a core electron taken out of one atom in a supercell of 88 atoms, and the valence electrons relaxed (ΔSCF)", "program": "dft", "known_error": "In our tests without moments, this calculation in HSE06 missed 25 measured lines of B to Ti by 0.45 eV on average, mostly on the low side."}, "notes": ["The hole leaves the supercell charged. The DFT code adds 0.29 eV for its periodic images, with the electrons' permittivity of 5.6 to 6.3 that it gives in r²SCAN.", "Counted from the valence band's top, an energy tells as much of that top as of the atom's charge, and a spectrum that is counted from the Fermi level would lie higher.", "The sites of O are numbered as the structure lists them, and a value without a site is the mean over its atoms.", "The energies are the calculation's own, with no measured line to set their scale. In the supercell, the DFT code's search for a lower state of the electrons was off. Satellites, vibrations and surfaces are left out.", "The remaining notes are on the crystal's structure and ground state.", "The gap in r²SCAN+rVV10 is typically 20 to 30% too narrow, by our tests."], "structure": {"cell": {"a": 13.536, "b": 4.845, "c": 5.771, "beta": 91.93}, "sites": [["Sn", "2a", 0, 0, 0], ["Sn", "4e", 0.1954, 0.0015, 0.345], ["Sn", "4e", 0.4009, -0.0014, 0.8217], ["O", "4e", 0.0578, 0.1981, 0.2908], ["O", "4e", 0.1386, 0.6808, 0.5363], ["O", "4e", 0.4573, 0.1853, 0.1266]], "relaxed_in": "r²SCAN+rVV10", "starting_structure": "a calculated one from the Materials Project"}, "values": {"binding_energy_from_the_valence_band_top_eV": 528.47, "binding_energy_from_the_valence_band_top_by_site_eV": {"O1": 528.5, "O2": 528.56, "O3": 528.34}, "counted_from": "the valence band's top"}, "ground_state": {"method": "r²SCAN+rVV10", "program": "dft", "energy_above_hull_meV_per_atom": 38, "magnetic_order": "none"}, "notes_on_the_results": {"notes": ["The same calculation in plain r²SCAN gives a mean of 529.43 eV. Part of that difference is the core's own, and alike in all of the element's crystals."]}, "run_times": {"this_property": ["HSE06 single point (22 atoms, 32 k-points): 35 s on 16 vCPUs (AMD EPYC).", "r²SCAN DFPT permittivity and Born charges with their ground state (22 atoms, 50 k-points, further k-points of its own for the field's response): 63 s on 16 vCPUs (AMD EPYC).", "pydefect, image-charge correction: 2 s on 4 vCPUs (AMD EPYC).", "HSE06 ΔSCF core-level binding energy from a ground state and a spin-polarised core-hole run, 3 runs (88 atoms, 8 k-points): 87 to 92 min each on 32 vCPUs (Intel Xeon), summing to 4.5 h.", "r²SCAN+rVV10 single point (22 atoms, 32 k-points): 13 s on 4 vCPUs (AMD EPYC).", "r²SCAN single point (22 atoms, 32 k-points): 15 s on 4 vCPUs (AMD EPYC).", "r²SCAN ΔSCF core-level binding energy from a ground state and a spin-polarised core-hole run, 3 runs (88 atoms, 8 k-points): 4.8 to 5.6 min each on 16 vCPUs (AMD EPYC), summing to 15 min.", "Together these used 148 vCPU-hours."]}}